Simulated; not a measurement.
{"formula": "C8H12N2O4S2Zn", "space_group": "P2_1", "property": "relaxed structure and formation energy", "method": {"name": "r²SCAN+rVV10", "program": "dft", "known_error": "On molecular and organic crystals with hydrogen in our tests, none with a Hubbard U, it put 14 formation energies 0.1 eV per atom below their measured enthalpies, and made volumes 5% too small, on average. Its competing phases and elements may have used one too. Put on one zero, their energies agreed within 0.13 meV per atom in nine of ten, but about one magnetic run in fifty ended in another state."}, "notes": ["The hull is built from a list of measured and predicted phases of these elements, in the same method. Most of those were relaxed by a learned potential and then loosely by DFT, which in a few left the potential's cell as it was.", "The formation energy leaves out zero-point energy, which matters with so much hydrogen, and in our tests those of compounds rich in N–H bonds lay 0.06 to 0.19 eV per atom below their measured enthalpies.", "An organic compound can lie far above the hull and still keep, since its bonds change only over high barriers.", "The groups are judged by their atoms' distances, and leave out bonds to metals.", "A label such as N1 counts that element's sites, in the structure's order.", "The formation energy is relative to N₂ molecules, H₂ molecules, hcp Zn, graphite, O₂ molecules and orthorhombic S₈.", "Our list of phases has no other structure of this formula, so none was compared.", "The gap in r²SCAN+rVV10 is typically 20 to 30% too narrow, by our tests."], "structure": {"cell": {"a": 9.553, "b": 5.609, "c": 10.261, "beta": 93.64}, "sites": [["N", "2a", 0.1529, 0, 0.1881], ["N", "2a", 0.1657, 0.2466, 0.7243], ["H", "2a", 0.0917, 0.1445, 0.1633], ["H", "2a", 0.1365, 0.9768, 0.9835], ["H", "2a", 0.1741, 0.9395, 0.6111], ["H", "2a", 0.185, 0.2966, 0.8196], ["H", "2a", 0.2025, 0.8915, 0.7833], ["H", "2a", 0.2648, 0.5722, 0.7037], ["H", "2a", 0.2593, 0.2596, 0.3045], ["H", "2a", 0.3208, 0.9597, 0.3303], ["H", "2a", 0.3515, 0.2677, 0.4856], ["H", "2a", 0.3737, 0.8682, 0.9561], ["H", "2a", 0.3905, 0.7101, 0.1058], ["H", "2a", 0.455, 0.439, 0.5988], ["Zn", "2a", 0.0501, 0.7668, 0.3032], ["C", "2a", 0.1273, 0.6207, 0.0545], ["C", "2a", 0.1305, 0.5201, 0.5346], ["C", "2a", 0.1848, 0.8758, 0.0652], ["C", "2a", 0.2224, 0.0096, 0.7022], ["C", "2a", 0.2344, 0.4212, 0.641], ["C", "2a", 0.2817, 0.0907, 0.2578], ["C", "2a", 0.3444, 0.8674, 0.0568], ["C", "2a", 0.3679, 0.3139, 0.5882], ["O", "2a", 0.0026, 0.5201, 0.5547], ["O", "2a", 0.081, 0.5256, 0.1561], ["O", "2a", 0.1324, 0.5224, 0.9465], ["O", "2a", 0.1823, 0.6073, 0.4345], ["S", "2a", 0.41, 0.0499, 0.6846], ["S", "2a", 0.4102, 0.1345, 0.1374]], "relaxed_in": "r²SCAN+rVV10", "before_relaxation": {"source": "a measured one from the Crystallography Open Database", "space_group": "P2_1", "cell": {"a": 9.733, "b": 5.718, "c": 10.359, "beta": 93.19}, "sites": [["N", "2a", 0.1539, 0, 0.1879], ["N", "2a", 0.1636, 0.268, 0.7228], ["H", "2a", 0.0977, 0.1227, 0.166], ["H", "2a", 0.1477, 0.966, 0.9944], ["H", "2a", 0.1779, 0.961, 0.6278], ["H", "2a", 0.1855, 0.3106, 0.806], ["H", "2a", 0.2094, 0.9368, 0.778], ["H", "2a", 0.2588, 0.568, 0.6937], ["H", "2a", 0.2623, 0.241, 0.2968], ["H", "2a", 0.3155, 0.984, 0.3214], ["H", "2a", 0.3442, 0.2902, 0.4963], ["H", "2a", 0.368, 0.8617, 0.9722], ["H", "2a", 0.3807, 0.7331, 0.1069], ["H", "2a", 0.4345, 0.4442, 0.5943], ["Zn", "2a", 0.05, 0.7774, 0.3046], ["C", "2a", 0.1274, 0.6287, 0.0596], ["C", "2a", 0.1283, 0.5328, 0.5347], ["C", "2a", 0.1861, 0.876, 0.0684], ["C", "2a", 0.2224, 0.0351, 0.7033], ["C", "2a", 0.2295, 0.4355, 0.6388], ["C", "2a", 0.2813, 0.0931, 0.2555], ["C", "2a", 0.3429, 0.8689, 0.0614], ["C", "2a", 0.36, 0.3315, 0.5867], ["O", "2a", 0.0031, 0.5272, 0.5541], ["O", "2a", 0.0781, 0.5412, 0.1601], ["O", "2a", 0.1346, 0.533, 0.9534], ["O", "2a", 0.1787, 0.6221, 0.4358], ["S", "2a", 0.4034, 0.0754, 0.681], ["S", "2a", 0.4068, 0.1332, 0.1367]]}}, "values": {"formation_energy_eV_per_atom": -0.407, "energy_above_hull_meV_per_atom": 191, "cohesive_energy_eV_per_atom": 4.49, "band_gap_eV": 4.33, "gap_is_direct": false, "least_direct_gap_eV": 4.36, "density_g_per_cm3": 2.0, "volume_Å3_per_atom": 9.46, "magnetic_order": "none", "covalent_groups_of_non_metals_per_formula_unit": {"C4H6NO2S": 2}, "dimensions_of_bonding": 1, "is_polar": true, "nearest_neighbours_Å": {"N–H": 1.02, "H–C": 1.09, "C–O": 1.24, "C–S": 1.8, "Zn–O": 2.0}, "neighbours": {"N1 and N2": "1 H at 1.02 Å, 2 C at 1.46 to 1.49 Å (C–N–C 109 to 111°) and 1 Zn at 2.05 to 2.07 Å", "H1": "1 N at 1.02 Å, facing 1 O at 2.14 Å (N–H···O 146°)", "H2, H3, H5, H6, H7, H8, H9, H10, H11 and H12": "1 C at 1.09 Å", "H4": "1 N at 1.02 Å, facing 1 O at 1.91 Å (N–H···O 143°)", "Zn": "3 O (1 at 2.00, 1 at 2.06 and 1 at 2.12 Å) and 2 N at 2.05 and 2.07 Å [ZnO₃N₂ trigonal bipyramid]", "C1 and C2": "2 O at 1.24 to 1.28 Å (125° apart) and 1 C at 1.53 Å", "C3 and C5": "1 H at 1.09 Å, 1 N at 1.48 to 1.49 Å and 2 C at 1.53 to 1.54 Å", "C4 and C6": "2 H at 1.09 Å (110 to 111° apart), 1 N at 1.46 to 1.47 Å and 1 S at 1.81 to 1.83 Å (N–C–S 106 to 107°)", "C7 and C8": "2 H at 1.09 Å (108 to 109° apart), 1 C at 1.53 to 1.54 Å and 1 S at 1.80 to 1.81 Å (C–C–S 106 to 107°)", "O1, O2 and O4": "1 C at 1.25 to 1.28 Å and 1 Zn at 2.00 to 2.12 Å (C–O–Zn 113 to 117°)", "O3": "1 C at 1.24 Å", "S1 and S2": "2 C at 1.80 to 1.83 Å (88° apart)"}, "lowest_mixture_of_other_formulas": [{"formula": "(NH4)2CO3·H2O", "space_group": "Pnma", "share_of_atoms": 0.391, "formation_energy_eV_per_atom": -0.855, "structure_is_from": "OQMD"}, {"formula": "C", "share_of_atoms": 0.253}, {"formula": "H2O", "space_group": "R-3", "share_of_atoms": 0.138, "formation_energy_eV_per_atom": -1.067, "structure_is_from": "the Materials Project"}, {"formula": "(NH4)2S5", "space_group": "P2_1/c", "share_of_atoms": 0.086, "formation_energy_eV_per_atom": -0.3, "structure_is_from": "the Materials Project"}, {"formula": "ZnS", "space_group": "F-43m", "share_of_atoms": 0.069, "formation_energy_eV_per_atom": -0.973, "structure_is_from": "the Materials Project"}, {"formula": "(NH4)2S", "space_group": "Fm-3m", "share_of_atoms": 0.063, "formation_energy_eV_per_atom": -0.377, "structure_is_from": "OQMD"}], "energy_above_that_mixture_meV_per_atom": 191}, "measured": ["Measured at an unlisted temperature: a = 9.733 Å, b = 5.718 Å, c = 10.359 Å and β = 93.19° (Dong et al., Crystal Growth & Design, 2011; COD 4500099). The relaxed volume is 4.7% smaller. In the measured cell, the relaxed fractional coordinates put every atom but H within 0.11 Å of its measured place, and every H within 0.22 Å. A measured place of H is often rough, above all where it was found with X-rays, which hardly see H and put it too near the atom that it is bonded to."], "notes_on_the_results": {"notes": ["DFT reaches this structure both by itself and after a learned potential has taken the relaxation's first steps. No distortion of lower symmetry was looked for, except any that an order of spins or orbitals brings, so the crystal may be unstable against one.", "The strongest bonds, judged by their lengths, form chains, and the shortest contact between those is H–O at 1.91 Å. Between atoms other than H it is N–O at 2.79 Å.", "No moments survive from a start with parallel spins.", "The band gap is indirect, from a point near k = (0.06, 0.47, −0.44) to a point near k = (0.5, 0.31, −0.5). The least direct gap lies at a point near k = (0.49, 0.42, −0.49). Here k is in the reciprocal axes of the conventional cell."]}, "run_times": {"relaxation_and_ground_state": ["The learned potential PET-MAD, first guess at the structure, which DFT may not use (58 atoms): 40 s on 4 vCPUs (AMD EPYC).", "r²SCAN+rVV10 single point, 2 runs (58 atoms, 18 k-points, spin-polarised): 18 to 23 s each on 16 vCPUs (AMD EPYC).", "r²SCAN+rVV10 relaxation, 4 runs (58 atoms): from 24 s (12 k-points, 7 steps) to 54 s (18 k-points, 13 steps) on 16 vCPUs (AMD EPYC), summing to 2.2 min.", "r²SCAN+rVV10 single point with band energies, 3 runs (58 atoms, 18 k-points): from 21 s (bands at 15 k-points) to 60 s (bands at 68 k-points) on 16 vCPUs (AMD EPYC), summing to 2.1 min.", "Together these used 82 vCPU-minutes."]}}